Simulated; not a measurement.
{"formula": "Sr2RhCu3Sn4", "space_group": "P-4m2", "property": "relaxed structure and formation energy", "method": {"name": "r²SCAN", "program": "dft", "known_error": "On alloys and other crystals with few anions or none in our tests, it missed measured formation enthalpies by 0.05 eV per atom and volumes by 1.5% on average. Its competing phases and elements may have used any of our builds. Put on one zero, their energies agreed within 0.13 meV per atom in nine of ten, but about one magnetic run in fifty ended in another state."}, "notes": ["A learned potential took the relaxation's first steps, and DFT finished it. No distortion of lower symmetry was looked for, except any that an order of spins or orbitals brings, so the crystal may be unstable against one.", "The values with spin–orbit coupling rest on a further run, with no atom moved. All the others leave it out.", "The hull is built from a list of measured and predicted phases of these elements, in the same method. Most of those were relaxed by a learned potential and then loosely by DFT, which in a few left the potential's cell as it was.", "In our tests the cohesive energies of 22 transition metals missed by 0.4 eV per atom on average, and a compound carries its elements' errors in proportion.", "The states at the Fermi level are averaged over about 0.1 eV.", "A label such as Cu1 counts that element's sites, in the structure's order.", "The formation energy is relative to fcc Sr (ferromagnetic in r²SCAN, unlike the real metal; the moments lower that metal by about 8 meV per Sr atom), fcc Rh, fcc Cu and grey Sn.", "Our list of phases has no other structure of this formula, so none was compared.", "r²SCAN puts grey tin, the reference for Sn, about 0.1 eV per atom too far below white tin, the metal (against the real difference in Mehl et al., arXiv:2010.07168). So a metal's formation energy can be about 0.1 eV too high for each Sn atom, as our fit to measured intermetallics also finds, with a wide scatter. That changes its energy above the hull only where elemental Sn is a competing phase."], "values": {"formation_energy_eV_per_atom": -0.416, "energy_above_hull_meV_per_atom": 47, "cohesive_energy_eV_per_atom": 3.79, "band_gap_eV": 0.0, "states_at_fermi_level_per_eV_per_atom": 0.45, "unenhanced_sommerfeld_coefficient_mJ_per_K2_per_mol_of_atoms": 1.07, "density_g_per_cm3": 7.06, "volume_Å3_per_atom": 22.21, "magnetic_order": "none", "formation_energy_with_spin_orbit_eV_per_atom": -0.415, "band_gap_with_spin_orbit_eV": 0.0, "states_at_fermi_level_with_spin_orbit_per_eV_per_atom": 0.45, "dimensions_of_bonding": 3, "is_polar": false, "nearest_neighbours_Å": {"Cu–Sn": 2.62, "Rh–Sn": 2.62, "Sr–Sn": 3.47}, "neighbours": {"Sr": "8 Sn (4 at 3.47 and 4 at 3.58 Å), 6 Cu at 3.47 Å and 2 Rh at 3.47 Å [1 more Sn at 3.94 Å]", "Rh": "4 Sn at 2.62 Å, 4 Cu at 3.21 Å and 4 Sr at 3.47 Å", "Cu1": "4 Sn at 2.62 Å, 4 Rh at 3.21 Å and 4 Sr at 3.47 Å", "Cu2": "5 Sn (1 at 2.62 and 4 at 2.69 Å) and 4 Sr at 3.47 Å", "Sn1 and Sn2": "4 Cu at 2.69 Å, 4 Sn at 3.21 Å and 4 Sr at 3.58 Å [distorted cuboctahedron]", "Sn3": "3 Cu at 2.62 Å, 2 Rh at 2.62 Å and 4 Sr at 3.47 Å [1 more Sr at 3.94 Å]"}, "lowest_mixture_of_other_formulas": [{"formula": "SrCu2Sn2", "space_group": "C2/m", "share_of_atoms": 0.375, "formation_energy_eV_per_atom": -0.374, "structure_is_from": "the Materials Project"}, {"formula": "SrRh4Sn6", "space_group": "I-42m", "share_of_atoms": 0.275, "formation_energy_eV_per_atom": -0.594, "structure_is_from": "OQMD"}, {"formula": "SrSn", "space_group": "Cmcm", "share_of_atoms": 0.2, "formation_energy_eV_per_atom": -0.795, "structure_is_from": "the Materials Project"}, {"formula": "Cu", "share_of_atoms": 0.15}], "energy_above_that_mixture_meV_per_atom": 47}, "structure": {"cell": {"a": 4.541, "c": 10.772}, "sites": [["Sr", "2g", 0, 0.5, 0.2435], ["Rh", "1a", 0, 0, 0], ["Cu", "1b", 0.5, 0.5, 0], ["Cu", "2g", 0, 0.5, 0.6346], ["Sn", "1c", 0.5, 0.5, 0.5], ["Sn", "1d", 0, 0, 0.5], ["Sn", "2g", 0, 0.5, 0.8777]], "relaxed_in": "r²SCAN", "before_relaxation": {"source": "a calculated one from the Alexandria database", "space_group": "P-4m2", "cell": {"a": 4.61, "c": 10.771}, "sites": [["Sr", "2g", 0, 0.5, 0.2423], ["Rh", "1a", 0, 0, 0], ["Cu", "1b", 0.5, 0.5, 0], ["Cu", "2g", 0, 0.5, 0.6345], ["Sn", "1c", 0.5, 0.5, 0.5], ["Sn", "1d", 0, 0, 0.5], ["Sn", "2g", 0, 0.5, 0.8791]]}}, "notes_on_the_results": {"notes": ["No lower state came from starting with parallel or opposed spins."]}, "run_times": {"relaxation_and_ground_state": ["The learned potential PET-MAD, first guess at the structure, which DFT may not use (10 atoms): 14 s on 4 vCPUs (AMD EPYC).", "r²SCAN single point, 8 runs: from 15 s (10 atoms, 144 k-points, light settings) to 43 s (20 atoms, 72 k-points, spin-polarised, light settings) on 4 vCPUs (AMD EPYC), summing to 3.6 min.", "r²SCAN single point (20 atoms, 72 k-points, spin-polarised, light settings): 26 s on 16 vCPUs (AMD EPYC).", "r²SCAN relaxation (10 atoms, 192 k-points, 4 steps): 13 s on 16 vCPUs (AMD EPYC).", "r²SCAN single point with band energies (10 atoms, 196 k-points, bands at 121 k-points): 17 s on 16 vCPUs (AMD EPYC).", "r²SCAN single point with density of states (10 atoms, 147 k-points, 1,176-point k-mesh for the density of states): 19 s on 16 vCPUs (AMD EPYC).", "r²SCAN+SOC single point with density of states (10 atoms, 147 k-points, 1,176-point k-mesh for the density of states): 37 s on 16 vCPUs (AMD EPYC).", "Together these used 45 vCPU-minutes."]}}